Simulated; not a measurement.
{"material": "amorphous As₄₂S₅₈", "family": "infrared chalcogenide glasses", "design": {"base": "As", "second": "S", "second_percent": 58, "third": null, "third_percent": 0, "fourth": null, "fourth_percent": 0}, "nominal_atomic_percent": {"As": 42.0, "S": 58.0}, "method": "One cell of this glass, which learned potentials quenched from the melt and DFT then relaxed. One cell's values scatter about the glass's. The melts were cooled under a load, which was chosen to bring six trial glasses near their measured densities. So fast a quench leaves more disorder than a real glass has, and the composition may really crystallise or unmix. VASP then calculated the cells in r²SCAN+rVV10 at one k-point, without spin. A cell counts as relaxed if no force is over 0.15 eV/Å. A learned potential proposes how the ions follow a strain or a field, and directions in which it slides are pinned. That can leave one cell's modulus a fifth too high. The moduli are Voigt's averages, an upper bound. Neighbours are counted within 0.4 Å of the sum of their covalent radii but not across four-membered rings, and their means are over the atoms. The mean bond length averages each kind of bond's median. The formation energy is from the elements' crystals and molecules, whose runs had their own cutoff and k-meshes, with no correction. The electrons' responses are plain r²SCAN's. The spectrum is of independent electrons on a finer mesh, with the empty bands raised by HSE06's shift. Tauc's line is fitted where α is 100,000 to 400,000 per cm. The index is at 1550 nm, from that spectrum alone. The index leaves out the defects' absorption, below the Tauc gap or under 0.25 eV in r²SCAN. A nearly gapless cell's index can be a fifth from the others'.", "check_against_measurements": {"summary": "Against measurements on chalcogenide films and glasses, this method's mean error, and its root-mean-square error in a change, were: density 3% low and 4% (32 cases, and 1 with no value); Young's modulus 14% low and 20% (32 cases); index 7% high and 11% (18 cases); dielectric constant κ 4% high and 24% (8 cases, and 2 with no value); Tauc gap 22% low and 29% (27 cases). Over amorphous materials of all sorts, they were 1% high and 2% for 50 bond lengths, and 1% high and 13% for 53 coordination numbers. Between like materials the Tauc gap did no better than predicting no change. There were too few cases to judge dielectric constant κ. No formation energy or thermal conductivity was compared.", "properties": {"density": {"bar": "met", "least_change_taken_as_resolved": "10%"}, "Young's modulus": {"bar": "missed, with an error in a change of 20%, against a bar of 13% and 44% for predicting no change", "least_change_taken_as_resolved": "22%"}, "refractive index": {"bar": "missed, with an error in a change of 11%, against a bar of 3.5% and 22% for predicting no change", "least_change_taken_as_resolved": "13%"}, "mean bond length": {"bar": "missed, with an error in a change of 2.7% among films, against a bar of 2% and 22% for predicting no change", "least_change_taken_as_resolved": "4%"}, "mean coordination number": {"bar": "missed, with an error in a change of 13% (15% among films), against a bar of 10% and 69% for predicting no change", "least_change_taken_as_resolved": "17%"}}, "failed": {"Tauc gap, between like materials": "an error in a change of 29%, against a bar of 9% and 24% for predicting no change"}}, "atoms_in_the_cell": {"As": 42, "S": 58}, "density_g_per_cm3": 3.191, "youngs_modulus_gpa": 17.783, "mean_coordination": 2.42, "mean_bond_length_angstrom": 2.289, "formation_energy_ev_per_atom": -0.069, "bulk_modulus_gpa": 13.37, "shear_modulus_gpa": 6.956, "failures": [], "structure_from_the_learned_potential": {"cubic_cell_side_angstrom": 13.795, "positions_angstrom": {"As": [[9.824, 5.941, 1.954], [2.791, 11.039, 4.901], [11.507, 3.234, 9.741], [5.544, 6.517, 10.338], [4.554, 11.016, 12.033], [5.833, 13.107, 11.808], [0.655, 2.514, 1.13], [5.683, 10.505, 2.427], [7.225, 13.734, 6.405], [5.479, 3.092, 11.542], [4.509, 1.51, 0.532], [3.382, 11.291, 8.543], [12.292, 9.06, 5.085], [9.696, 9.224, 10.042], [11.632, 3.93, 13.477], [1.55, 2.71, 5.67], [8.65, 4.261, 8.756], [9.72, 12.366, 1.308], [3.877, 6.753, 12.418], [0.137, 5.858, 4.244], [0.559, 0.021, 3.368], [1.233, 4.563, 12.052], [6.157, 10.123, 6.061], [10.095, 11.21, 6.032], [9.023, 1.516, 2.317], [6.332, 5.885, 1.012], [7.253, 6.541, 4.235], [7.172, 7.059, 7.753], [3.223, 5.956, 7.674], [1.793, 9.34, 8.146], [11.132, 5.749, 5.588], [12.675, 10.381, 1.157], [12.933, 7.535, 13.302], [5.613, 0.243, 9.497], [12.793, 13.51, 6.462], [4.981, 1.9, 5.432], [2.046, 9.341, 0.474], [3.83, 9.232, 3.496], [7.692, 9.697, 12.381], [6.069, 13.563, 1.336], [0.033, 11.696, 7.854], [13.336, 0.488, 10.081]], "S": [[2.004, 4.6, 4.454], [7.145, 10.791, 4.12], [9.305, 10.989, 11.468], [9.668, 4.083, 10.758], [11.884, 8.447, 10.303], [9.123, 0.519, 0.279], [6.3, 2.681, 13.616], [4.943, 8.392, 5.221], [3.2, 4.783, 13.266], [1.855, 3.649, 10.055], [12.868, 5.562, 0.701], [6.974, 1.898, 10.31], [0.423, 10.639, 13.304], [8.063, 7.32, 1.354], [0.839, 8.112, 1.764], [10.63, 13.193, 6.968], [6.828, 1.175, 2.941], [7.31, 12.927, 8.548], [10.641, 7.672, 4.399], [12.179, 2.324, 1.197], [4.444, 12.398, 2.373], [9.284, 6.458, 8.26], [11.386, 10.997, 4.174], [11.748, 12.334, 0.354], [10.04, 13.516, 3.268], [4.721, 4.907, 9.013], [11.474, 9.753, 7.131], [12.214, 4.394, 4.083], [6.759, 5.048, 11.5], [8.799, 4.879, 3.715], [1.153, 0.288, 1.191], [11.864, 6.728, 11.381], [1.279, 5.068, 8.717], [3.608, 7.973, 8.638], [6.87, 2.174, 6.682], [9.506, 4.326, 0.381], [12.774, 12.129, 9.78], [11.224, 8.802, 0.292], [2.17, 8.082, 12.182], [5.076, 7.683, 0.268], [3.98, 0.487, 12.367], [10.332, 3.103, 7.774], [1.14, 11.59, 3.431], [1.616, 9.332, 5.9], [1.964, 12.913, 7.899], [11.274, 1.206, 10.703], [2.367, 1.139, 4.188], [5.026, 13.484, 5.933], [13.276, 1.335, 7.917], [5.475, 5.677, 3.107], [3.415, 2.65, 6.962], [13.232, 6.418, 6.369], [7.964, 8.861, 6.666], [5.993, 9.77, 10.807], [6.592, 5.51, 6.157], [8.634, 7.845, 11.472], [2.758, 11.272, 10.716], [0.904, 2.425, 12.658]]}}, "structure_relaxed_by_dft": {"cubic_cell_side_angstrom": 13.76, "positions_angstrom": {"As": [[9.855, 5.905, 1.963], [2.747, 11.038, 4.899], [11.462, 3.125, 9.664], [5.546, 6.528, 10.272], [4.551, 10.944, 12.025], [5.83, 13.032, 11.81], [0.632, 2.503, 1.124], [5.648, 10.57, 2.41], [7.208, 13.709, 6.404], [5.548, 3.11, 11.474], [4.48, 1.565, 0.507], [3.373, 11.251, 8.578], [12.262, 9.037, 4.978], [9.661, 9.175, 10.002], [11.59, 3.93, 13.41], [1.491, 2.733, 5.648], [8.62, 4.254, 8.755], [9.708, 12.333, 1.452], [3.922, 6.78, 12.356], [0.138, 5.87, 4.219], [0.512, 0.028, 3.392], [1.297, 4.576, 12.029], [6.028, 10.024, 5.988], [10.066, 11.179, 6.011], [8.999, 1.583, 2.28], [6.417, 5.909, 0.952], [7.264, 6.499, 4.208], [7.193, 7.04, 7.742], [3.21, 5.941, 7.665], [1.849, 9.274, 8.141], [11.053, 5.732, 5.543], [12.609, 10.309, 1.182], [12.862, 7.48, 13.2], [5.628, 0.232, 9.514], [12.776, 13.424, 6.475], [4.944, 1.95, 5.469], [2.018, 9.305, 0.477], [3.761, 9.255, 3.421], [7.661, 9.69, 12.33], [6.017, 13.608, 1.391], [0.045, 11.598, 7.892], [13.272, 0.418, 10.106]], "S": [[1.99, 4.584, 4.395], [7.118, 10.728, 4.109], [9.275, 10.97, 11.434], [9.663, 4.015, 10.729], [11.858, 8.382, 10.245], [9.071, 0.465, 0.309], [6.315, 2.72, 13.574], [4.922, 8.284, 5.041], [3.291, 4.8, 13.213], [1.836, 3.67, 10.004], [12.841, 5.528, 0.681], [7.04, 1.856, 10.296], [0.39, 10.603, 13.298], [8.126, 7.337, 1.414], [0.827, 8.085, 1.762], [10.605, 13.142, 6.98], [6.784, 1.306, 2.938], [7.315, 12.874, 8.529], [10.535, 7.676, 4.379], [12.119, 2.292, 1.131], [4.405, 12.454, 2.462], [9.317, 6.46, 8.232], [11.322, 11.008, 4.129], [11.674, 12.269, 0.394], [10.059, 13.62, 3.323], [4.683, 4.881, 9.003], [11.511, 9.717, 7.054], [12.183, 4.396, 4.038], [6.812, 5.055, 11.416], [8.84, 4.847, 3.758], [1.12, 0.279, 1.206], [11.735, 6.678, 11.328], [1.238, 5.137, 8.736], [3.736, 7.983, 8.554], [6.885, 2.197, 6.642], [9.459, 4.366, 0.33], [12.71, 12.026, 9.8], [11.177, 8.739, 0.276], [2.188, 8.044, 12.106], [5.116, 7.708, 0.247], [3.97, 0.459, 12.348], [10.232, 3.021, 7.73], [1.083, 11.548, 3.438], [1.628, 9.283, 5.886], [1.947, 12.872, 7.95], [11.187, 1.122, 10.676], [2.328, 1.098, 4.254], [4.993, 13.495, 5.977], [13.283, 1.279, 7.926], [5.556, 5.558, 3.038], [3.328, 2.67, 6.983], [13.154, 6.483, 6.319], [7.899, 8.865, 6.651], [5.953, 9.729, 10.726], [6.547, 5.522, 6.142], [8.643, 7.813, 11.487], [2.73, 11.237, 10.742], [0.972, 2.427, 12.635]]}}, "run_times": ["melt and quench on a learned NEP in LAMMPS, and an anneal on PET-MAD-S 1.6, 6 runs (100 atoms): 1,197 to 1,310 s each on 4 vCPUs (AMD EPYC).", "r²SCAN+rVV10 relaxation in VASP, 6 runs (100 atoms): 362 to 1,399 s each on 16 vCPUs (AMD EPYC).", "r²SCAN response to a field in VASP, 3 runs (100 atoms): 997 to 2,567 s each on 16 vCPUs (AMD EPYC, Intel Xeon).", "r²SCAN+rVV10 force constants in VASP, 3 runs (100 atoms): 519 to 816 s each on 16 vCPUs (AMD EPYC, Intel Xeon).", "r²SCAN+rVV10 elastic constants in VASP, 5 runs (100 atoms): 612 to 1,649 s each on 16 vCPUs (AMD EPYC, Intel Xeon).", "HSE06 levels in VASP, 4 runs (100 atoms): 200 to 264 s each on 16 vCPUs (AMD EPYC).", "r²SCAN optical spectrum in VASP, 4 runs (100 atoms): 609 to 821 s each on 16 vCPUs (AMD EPYC).", "r²SCAN response to a field in VASP, with no result: 67 s on 16 vCPUs (Intel Xeon).", "r²SCAN+rVV10 elastic constants in VASP, with no result: 1,173 s on 16 vCPUs (AMD EPYC)."]}